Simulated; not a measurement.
{"formula": "Mg2WMoO6", "space_group": "P1", "property": "electric field gradients and quadrupole couplings", "method": {"name": "r²SCAN+U (U = 3 eV on W and 2.7 eV on Mo)", "program": "dft", "known_error": "In our tests on 74 crystals, none a known magnet or with a U, 83 quadrupole couplings lay typically 10% from the measured ones, but small ones can be far off, and in four salts with nearly degenerate d orbitals Fe's Mössbauer splittings were mostly 1.6 to 3 times too large."}, "notes": ["The gradients are for atoms at rest. Vzz is the tensor's principal value of largest size. A coupling is the size of eQVzz/h, for the isotope's tabulated quadrupole moment Q (Stone, IAEA, INDC(NDS)-0833, 2021). A site's number counts its element's sites in the structure's order.", "Spin–orbit coupling is left out, which can move the gradients at and beside W. In our tests it moved some heavy elements' by next to nothing, and Bi's in Bi₂Se₃ by over half.", "We haven't compared a gradient at W with measurement, so the known error doesn't cover it.", "The gradients are those of the magnetic state, whose order, uneven filling of the orbitals or slight distortion can give a site a gradient or an asymmetry that the structure's symmetry forbids. Where it makes a site's atoms differ, the largest is given. An NQR line leaves out the hyperfine field of that order, which would split it.", "The remaining notes are on the crystal's structure and ground state.", "The gap in r²SCAN+U may be too narrow, but a U on Mo or W can also open a gap in a crystal that is really a metal.", "The magnetic orders were compared without spin–orbit coupling, which is strong on W, and can change which is lowest.", "r²SCAN+U can choose the wrong magnetic order, or give one to a crystal that really has none.", "With a U, an order of the d orbitals can distort a crystal far more than it really does."], "caution": "Some of these results are doubtful; see the notes after them.", "structure": {"cell": {"a": 5.17, "b": 5.216, "c": 5.543, "alpha": 62.27, "beta": 63.04, "gamma": 60.61}, "sites": [["Mg", "1a", 0, 0, 0], ["Mg", "1a", 0.4969, 0.5103, 0.5023], ["W", "1a", 0.2894, 0.3057, 0.1165], ["Mo", "1a", 0.7893, 0.8025, 0.6197], ["O", "1a", 0.0829, 0.3977, 0.8455], ["O", "1a", 0.1894, 0.9181, 0.3247], ["O", "1a", 0.3827, 0.69, 0.8361], ["O", "1a", 0.5445, 0.2054, 0.3306], ["O", "1a", 0.6737, 0.104, 0.8343], ["O", "1a", 0.9032, 0.5827, 0.3191]], "relaxed_in": "r²SCAN+U (U = 3 eV on W and 2.7 eV on Mo)", "starting_structure": "a calculated one from the Materials Project"}, "values": {"sites": {"Mg1": {"Vzz_1e21_V_per_m2": 1.32, "asymmetry": 0.18, "Vzz_axis": "at 56° to its shortest bond (to O)", "isotope": "25Mg", "quadrupole_coupling_size_MHz": 6.34, "highest_NQR_line_MHz": 1.89}, "Mg2": {"Vzz_1e21_V_per_m2": 0.71, "asymmetry": 0.74, "Vzz_axis": "at 72° to its shortest bond (to O)", "isotope": "25Mg", "quadrupole_coupling_size_MHz": 3.44, "highest_NQR_line_MHz": 0.949}, "W": {"Vzz_1e21_V_per_m2": 17.8, "asymmetry": 0.41}, "Mo": {"Vzz_1e21_V_per_m2": 3.25, "asymmetry": 0.24, "isotope": "95Mo", "quadrupole_coupling_size_MHz": 1.73, "highest_NQR_line_MHz": 0.513}, "O1": {"Vzz_1e21_V_per_m2": 3.95, "asymmetry": 0.42, "isotope": "17O", "quadrupole_coupling_size_MHz": 2.45, "highest_NQR_line_MHz": 0.711}, "O2": {"Vzz_1e21_V_per_m2": 4.28, "asymmetry": 0.88, "isotope": "17O", "quadrupole_coupling_size_MHz": 2.65, "highest_NQR_line_MHz": 0.715}, "O3": {"Vzz_1e21_V_per_m2": 5.0, "asymmetry": 0.09, "isotope": "17O", "quadrupole_coupling_size_MHz": 3.1, "highest_NQR_line_MHz": 0.928}, "O4": {"Vzz_1e21_V_per_m2": 2.39, "asymmetry": 0.89, "isotope": "17O", "quadrupole_coupling_size_MHz": 1.48, "highest_NQR_line_MHz": 0.398}, "O5": {"Vzz_1e21_V_per_m2": 5.1, "asymmetry": 0.61, "isotope": "17O", "quadrupole_coupling_size_MHz": 3.16, "highest_NQR_line_MHz": 0.891}, "O6": {"Vzz_1e21_V_per_m2": 4.92, "asymmetry": 0.42, "isotope": "17O", "quadrupole_coupling_size_MHz": 3.04, "highest_NQR_line_MHz": 0.884}}}, "ground_state": {"method": "r²SCAN+U", "program": "dft", "energy_above_hull_meV_per_atom": 59, "magnetic_order": "antiferromagnetic"}, "notes_on_the_results": {"notes": ["Where the asymmetry is near 1, Vzz's sign and axis say little.", "The remaining notes are on the crystal's structure and ground state.", "The crystal's relaxation began in space group R3 with 10 atoms in the primitive cell, and didn't keep that symmetry.", "An estimate puts this formula's other structure higher. It rests on a stored DFT result in the DFT code's r²SCAN+U+rVV10, shifted by a fit to the scale of the DFT code's r²SCAN+U. Only the shift depends on a structure that a learned potential relaxed.", "The lowest calculated mixture of competing phases rests on the fitted energy of W, with which that metal's compounds are usually off by 0.1 eV for each of its atoms, and seldom by over 0.3. Alloys and other metal-rich compounds of W are left out in r²SCAN+U, and one of them might lower the mixture.", "The electrons with a U may settle in several states, and this is the lowest that a search found in this cell."]}, "run_times": {"this_property": ["r²SCAN+U single point with electric field gradients (20 atoms, 196 k-points, spin-polarised): 80 s on 16 vCPUs (AMD EPYC)."]}}